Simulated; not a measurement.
{"formula": "Nb2MoRu", "space_group": "P4/mmm", "property": "electric field gradients and quadrupole couplings", "method": {"name": "r²SCAN", "program": "dft", "known_error": "In our tests on 74 crystals, 83 quadrupole couplings of various elements lay typically 10% from the measured ones, and within 25% four times in five, though small ones can be far off."}, "notes": ["The gradients are for atoms at rest. Vzz is the tensor's principal value of largest size. A coupling is the size of eQVzz/h, for the isotope's tabulated quadrupole moment Q (Stone, IAEA, INDC(NDS)-0833, 2021)."], "caution": "Some of these results are doubtful; see the notes after them.", "structure": {"cell": {"a": 3.192, "c": 6.371}, "sites": [["Nb", "2g", 0, 0, 0.2473], ["Mo", "1c", 0.5, 0.5, 0], ["Ru", "1d", 0.5, 0.5, 0.5]], "relaxed_in": "r²SCAN", "starting_structure": "a calculated one from the Open Quantum Materials Database"}, "values": {"sites": {"Nb": {"Vzz_1e21_V_per_m2": 0.07, "asymmetry": 0.0, "Vzz_axis": "along c", "isotope": "93Nb", "quadrupole_coupling_size_MHz": 0.535, "highest_NQR_line_MHz": 0.089}, "Mo": {"Vzz_1e21_V_per_m2": 6.2, "asymmetry": 0.0, "isotope": "95Mo", "quadrupole_coupling_size_MHz": 3.3, "highest_NQR_line_MHz": 0.99}, "Ru": {"Vzz_1e21_V_per_m2": -4.89, "asymmetry": 0.0, "isotope": "101Ru", "quadrupole_coupling_size_MHz": 54.4, "highest_NQR_line_MHz": 16.3}}}, "ground_state": {"method": "r²SCAN", "program": "dft", "energy_above_hull_meV_per_atom": 14, "magnetic_order": "none"}, "notes_on_the_results": {"notes": ["At Nb, a coarser mesh of k-points changes the gradient by 22%.", "By Löwdin's projections, Nb's d orbitals hold 4.16 electrons, and dxy + dx²−y² − (dxz + dyz)/2 − dz² is +0.01, with z along the axis of Vzz. These counts move charge from anions to cations, so they compare only between sites with like neighbours, and to about 0.03 electron. A positive imbalance makes Vzz more positive, but uneven p orbitals, which aren't counted, often outweigh it.", "At Mo and Ru, a coarser mesh of k-points may change the gradient by up to a quarter, or by 0.04 × 10²¹ V/m² where it is small.", "The remaining notes are on the crystal's structure and ground state.", "The crystal lies 14 meV per atom above another structure of this formula, one from the Materials Project in space group Fm-3m."]}, "run_times": {"this_property": ["r²SCAN single point with electric field gradients (4 atoms, 15,000 k-points): 10 s on 16 vCPUs (AMD EPYC).", "r²SCAN single point with electric field gradients (4 atoms, 5,832 k-points): 30 s on 4 vCPUs (Intel Xeon).", "r²SCAN single point (4 atoms, 3,150 k-points): 15 s on 4 vCPUs (AMD EPYC).", "Together these used 5.7 vCPU-minutes."]}}